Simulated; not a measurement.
{"molecule": "MoF3", "what": "How molybdenum trifluoride ionises, takes up an electron and breaks into ions, in the gas", "formula": "F3Mo", "about": "Each species is calculated as one molecule in vacuum, in its lowest form found. Molecules are chosen to fill series, and some have never been made.", "series": ["The ions of MF3, in the gas", "The ions of MoF2X, in the gas", "The ions of MoX3, in the gas", "The ions of MoCp₃₋ₙFₙ, in the gas", "The ions of MoHₙF3, in the gas", "The ions of MoH₃₋ₙFₙ, in the gas", "The ions of MoMe₃₋ₙFₙ, in the gas", "The ions of MoFₙ, in the gas", "The ions of MoF3Clₙ, in the gas", "The ions of MoF₃₋ₙClₙ, in the gas", "The ions of MoF₃₋ₙ(NH2)ₙ, in the gas", "The ions of MoF₃₋ₙ(OH)ₙ, in the gas", "Ions by the loss of F from MF3, in the gas", "Ions by the loss of F from MoF2X, in the gas", "Ions by the loss of X from MoF2X, in the gas", "Ions by the loss of X from MoX3, in the gas", "Ions by the loss of F from MoCp₃₋ₙFₙ, in the gas", "Ions by the loss of F from MoHₙF3, in the gas", "Ions by the loss of F from MoH₃₋ₙFₙ, in the gas", "Ions by the loss of F from MoFₙ, in the gas", "Ions by the loss of F from MoF3Clₙ, in the gas", "Ions by the loss of F from MoF₃₋ₙClₙ, in the gas"], "method": {"program": "PySCF 2.15.1, with density fitting. Our own code converges most of its orbitals, by direct minimisation, moves the atoms, and does some of its sums in a faster order.", "structures": "Relaxed in ωB97X-D3(BJ) and def2-TZVP (def2-SVP on C and H past 12 atoms), with core potentials beyond Kr, and with diffuse s and p functions for an anion. Differences of its forces gave the harmonic vibrations. Hirshfeld's charges and spins rest on spherical, spin-restricted Hartree–Fock atoms in their ground configurations, with fractional fillings.", "search": "A neutral's shapes, conformers and spins were searched with the learned potential OrbMol-v2, and then with DFT. Each ion was relaxed in its likely spins, first in def2-SVP, from the neutral's structure, from forms that the potential proposed and, with up to 8 atoms, from stretched and bent ones. It's the lowest form that any start reached, even if its bonds changed. Other isomers weren't searched for, and may lie lower.", "energies": "Differences of single points on those structures, with all electrons and scalar relativity (X2C), in x2c-TZVPPall with diffuse s, p and d functions (on H, x2c-TZVPall with a diffuse s). Each electronic state is the lowest found in ωB97X-D3(BJ), and the other methods start from it. Open shells are unrestricted, and so is a singlet where that was found to lower it. The main method is ωB97M-V, whose VV10 term is added after convergence, and B2GP-PLYP is a double hybrid. Each species has the spin that is lowest in ωB97M-V, unless all three other functionals put another lower. PBE0, and r²SCAN more so, tend to spread a hole or an extra electron too widely, which makes such ions too stable. An anion counts only if it holds its electron, in ωB97M-V and at its own structure, since the energy of one that doesn't depends on the basis.", "CCSD(T)": "On BHandHLYP's determinant of the same state, in x2c-QZVPPall with diffuse s to f functions (on H, x2c-TZVPPall with diffuse s and p). The empty orbitals are cut to the natural ones with fillings over about 10⁻⁴, and MP2 adds the rest. The valence is correlated, with the outer core of groups 1 to 12 and the filled d shell of groups 13 and 14. It isn't extrapolated to a complete basis.", "shared_terms": "Every method's value includes the same spin–orbit shift, from two-component X2C with Boettger's screening, in a split-valence basis, with 30% exact and 70% non-collinear Slater exchange, whose spin part is scaled where a transition metal's spin would otherwise change. In tests that scaling itself lowered a state by up to 0.14 eV (2% of an ionisation energy), and which states had it isn't recorded. The shift can also miss much of a degenerate level's lowering, which matters most in small radicals of heavy metals. Adiabatic values and thresholds are for 0 K, with the same unscaled zero-point energies. Vertical ones have none. An affinity is positive where the anion lies below the neutral.", "neutrals_whose_search_was_refined_in_PBE0-D3(BJ)_in_dft": ["MoF3", "MoF2"]}, "checks_against_measurements": ["On 24 measured vertical ionisation energies of transition metals' compounds (d⁰ and d¹⁰ halides and oxides, metallocenes and two carbonyls), ωB97M-V is off by a mean of 0.22 eV (2.3%), which passes the limit of 5% that was set beforehand, as do its trends. It had no case like this one, so this counts as unchecked.", "On 23 measured adiabatic ionisation energies of transition metals' compounds (small oxides, carbonyls, Cp compounds and three monofluorides), ωB97M-V is off by a mean of 0.22 eV (2.9%), which passes the limit of 5% that was set beforehand, as do its trends. It had no case like this one, so this counts as unchecked.", "On 36 measured adiabatic electron affinities of transition metals' compounds (mostly oxides and carbonyls, with only two halides), ωB97M-V is off by a mean of 0.20 eV (9.8%), which passes the limit of 12% that was set beforehand, as do its trends. It had no case like this one, so this counts as unchecked.", "On 14 measured vertical detachment energies (two thirds of them of metal halides' closed-shell anions), ωB97M-V is off by a mean of 0.13 eV (2.7%), but that is too few to judge. It gave no value for 1 more. Its mean signed error is -2.0%, and its largest is 0.22 eV. Its differences between related molecules are 17% off, and 5 of the 5 that are clearly not zero have the right sign. The other methods' mean errors are PBE0-D3(BJ) 11.1% on 14, r²SCAN-D4 15.0% on 14, B2GP-PLYP-D3(BJ) 5.4% on 14, CCSD(T) 1.2% on 14.", "On 16 measured thresholds of dissociative ionisation (of halomethanes, three hydrides and three carbonyls), ωB97M-V is off by a mean of 0.25 eV (2.1%), which passes the limit of 3% that was set beforehand, as do its trends. It had no case like this one, so this counts as unchecked.", "Vertical affinities and the other thresholds have no check of their own."], "check_of_the_search": "120 of these molecules, of up to 25 atoms, were drawn at random and calculated again from other starts, with twice the search. Of 63 main-group ones, 59 kept their ionisation energies and adiabatic affinity within 0.05 eV (about 0.5% of an ionisation energy), and in 1 a value changed by over 0.2 eV or only one search found the ion. Of 57 with a transition metal, 54 kept their ionisation energies and adiabatic affinity within 0.05 eV (about 0.5% of an ionisation energy), and in none a value changed by over 0.2 eV or only one search found the ion.", "check_in_a_second_code": "Psi4 1.11 repeated ωB97M-V's single points for 56 small molecules drawn at random, from its own first guess and with no search for the electronic state. Of 99 adiabatic ionisation energies and affinities, 88 agree within 0.02 eV (about 0.2% of an ionisation energy, or 1% of an affinity), and 9 differ by over 0.1 eV. In 8 of those Psi4's total energies are the higher, as they would be if it stopped in a higher state. The median difference is 0.3 meV. ", "doubts": ["Some of these results are doubtful; see the notes after them."], "ionisation": {"vertical_ionisation_energy": {"eV": {"ωB97M-V": 9.95, "PBE0-D3(BJ)": 9.96, "r²SCAN-D4": 9.66, "B2GP-PLYP-D3(BJ)": 9.86, "CCSD(T)": 9.92}, "agreement": "They agree on its sign, and span 0.30 eV (3% of ωB97M-V's).", "of_which_eV": {"spin–orbit": -0.04}}, "adiabatic_ionisation_energy": {"eV": {"ωB97M-V": 9.54, "PBE0-D3(BJ)": 9.53, "r²SCAN-D4": 9.31, "B2GP-PLYP-D3(BJ)": 9.49, "CCSD(T)": 9.55}, "agreement": "They agree on its sign, and span 0.24 eV (3% of ωB97M-V's).", "of_which_eV": {"zero-point": 0.01, "spin–orbit": -0.01}}, "the_ion's_relaxation_from_the_neutral's_structure_in_ωB97M-V_eV": -0.45, "the_orbital_that_is_emptied_in_ωB97M-V": {"percent_on": {"Mo 4d": 78, "F 2p": 18}, "rms_radius_Å": 1.2, "without_that_electron_it_is_a": "triplet"}}, "attachment": {"vertical_electron_affinity": {"eV": {"ωB97M-V": 1.03, "PBE0-D3(BJ)": 0.91, "r²SCAN-D4": 0.91, "B2GP-PLYP-D3(BJ)": 1.03, "CCSD(T)": 1.08}, "agreement": "They agree on its sign, and span 0.17 eV (17% of ωB97M-V's).", "of_which_eV": {"spin–orbit": 0.0}}, "adiabatic_electron_affinity": {"eV": {"ωB97M-V": 1.19, "PBE0-D3(BJ)": 1.2, "r²SCAN-D4": 1.17, "B2GP-PLYP-D3(BJ)": 1.22, "CCSD(T)": 1.28}, "agreement": "They agree on its sign, and span 0.11 eV (9% of ωB97M-V's).", "of_which_eV": {"zero-point": 0.04, "spin–orbit": 0.0}}, "anion's_vertical_detachment_energy": {"eV": {"ωB97M-V": 2.21, "PBE0-D3(BJ)": 2.31, "r²SCAN-D4": 2.23, "B2GP-PLYP-D3(BJ)": 2.28, "CCSD(T)": 2.33}, "agreement": "They agree on its sign, and span 0.12 eV (5% of ωB97M-V's).", "of_which_eV": {"spin–orbit": 0.0}}, "the_ion's_relaxation_from_the_neutral's_structure_in_ωB97M-V_eV": -0.13, "the_extra_electron's_orbital_in_the_relaxed_anion_in_ωB97M-V": {"percent_on": {"Mo 4d": 57, "Mo 5s": 22, "F 2p": 16}, "rms_radius_Å": 1.6, "without_that_electron_it_is_a": "quartet"}}, "breaking": {"a_threshold_is": "The least energy that an electron has to bring, for two parts at rest in their lowest forms. An ion can appear later than that, since no barrier or rate of breaking is calculated, and attachment happens only at the molecule's resonances, which aren't calculated either. A negative threshold means that the step gives out energy. To break a bond into neutrals or an ion pair, an electron usually has to excite the molecule first, which can take several eV more than the energy given. Only the breaks that are listed were calculated, and another, such as one within a ligand or the loss of H2 or HX, may need less.", "breaks": [{"parts": [{"species": "MoF2", "name": "molybdenum difluoride", "spins": {"MoF2": "quintet", "MoF2⁺": "quartet", "MoF2⁻": "sextet"}, "in_ωB97M-V_eV": {"adiabatic ionisation energy": 8.67, "adiabatic electron affinity": 1.29}}, {"species": "F", "name": "fluorine atom", "spins": {"F": "doublet", "F⁺": "triplet", "F⁻": "singlet"}, "in_ωB97M-V_eV": {"adiabatic ionisation energy": 17.43, "adiabatic electron affinity": 3.34}}], "thresholds": [{"bond dissociation energy at 0 K": "MoF3 → MoF2 + F", "eV": {"ωB97M-V": 5.45, "PBE0-D3(BJ)": 5.33, "r²SCAN-D4": 5.47, "B2GP-PLYP-D3(BJ)": 5.43, "CCSD(T)": 5.42}, "agreement": "They agree on its sign, and span 0.14 eV (3% of ωB97M-V's).", "of_which_eV": {"zero-point": -0.07, "spin–orbit": 0.0}}, {"dissociative ionisation": "e⁻ + MoF3 → MoF2⁺ + F + 2 e⁻", "eV": {"ωB97M-V": 14.12, "PBE0-D3(BJ)": 14.11, "r²SCAN-D4": 14.36, "B2GP-PLYP-D3(BJ)": 14.18, "CCSD(T)": 14.26}, "agreement": "They agree on its sign, and span 0.25 eV (2% of ωB97M-V's).", "of_which_eV": {"zero-point": -0.05, "spin–orbit": -0.04}, "dissociation_energy_of_MoF3⁺_into_these_in_ωB97M-V_eV": 4.58}, {"dissociative ionisation": "e⁻ + MoF3 → MoF2 + F⁺ + 2 e⁻", "eV": {"ωB97M-V": 22.88, "PBE0-D3(BJ)": 22.76, "r²SCAN-D4": 23.0, "B2GP-PLYP-D3(BJ)": 22.8, "CCSD(T)": 22.74}, "agreement": "They agree on its sign, and span 0.26 eV (1% of ωB97M-V's).", "of_which_eV": {"zero-point": -0.07, "spin–orbit": 0.0}, "dissociation_energy_of_MoF3⁺_into_these_in_ωB97M-V_eV": 13.34}, {"dissociative attachment": "e⁻ + MoF3 → MoF2⁻ + F", "eV": {"ωB97M-V": 4.16, "PBE0-D3(BJ)": 3.94, "r²SCAN-D4": 4.14, "B2GP-PLYP-D3(BJ)": 4.07, "CCSD(T)": 3.99}, "agreement": "They agree on its sign, and span 0.22 eV (5% of ωB97M-V's).", "of_which_eV": {"zero-point": -0.09, "spin–orbit": 0.0}, "dissociation_energy_of_MoF3⁻_into_these_in_ωB97M-V_eV": 5.35}, {"dissociative attachment": "e⁻ + MoF3 → MoF2 + F⁻", "eV": {"ωB97M-V": 2.11, "PBE0-D3(BJ)": 2.11, "r²SCAN-D4": 2.19, "B2GP-PLYP-D3(BJ)": 2.07, "CCSD(T)": 2.07}, "agreement": "They agree on its sign, and span 0.12 eV (6% of ωB97M-V's).", "of_which_eV": {"zero-point": -0.07, "spin–orbit": 0.0}, "dissociation_energy_of_MoF3⁻_into_these_in_ωB97M-V_eV": 3.3}, {"ion pair": "e⁻ + MoF3 → MoF2⁺ + F⁻ + e⁻", "eV": {"ωB97M-V": 10.78, "PBE0-D3(BJ)": 10.89, "r²SCAN-D4": 11.08, "B2GP-PLYP-D3(BJ)": 10.82, "CCSD(T)": 10.92}, "agreement": "They agree on its sign, and span 0.30 eV (3% of ωB97M-V's).", "of_which_eV": {"zero-point": -0.05, "spin–orbit": -0.04}}]}], "notes": ["In ωB97M-V the lowest dissociative ionisation here is e⁻ + MoF3 → MoF2⁺ + F + 2 e⁻, at 14.12 eV. It's the lowest in the other methods too.", "In ωB97M-V the lowest dissociative attachment here is e⁻ + MoF3 → MoF2 + F⁻, at 2.11 eV. It's the lowest in the other methods too."]}, "structures": [{"species": "MoF3", "spin": "quartet", "⟨S²⟩_in_ωB97M-V": 3.76, "spins_relaxed": ["doublet", "quartet"], "in_ωB97X-D3(BJ)": {"parts": [{"part": "Mo", "count": 1, "Hirshfeld_charge_e": 0.81, "Hirshfeld_spin": 2.74}, {"part": "F", "count": 3, "distances_Å": {"Mo–F": 1.857}, "Hirshfeld_charge_e": -0.27, "Hirshfeld_spin": 0.09}], "angles_degrees": {"F–Mo–F": [120]}, "zero_point_energy_eV": 0.158, "harmonic_wavenumbers_cm⁻¹": "146 164 168 675 697 698", "atoms_Å": "Mo 0.000 0.000 0.000; F -0.448 0.812 -1.608; F -1.288 -0.227 1.319; F 1.739 -0.588 0.283"}}, {"species": "MoF3⁺", "spin": "triplet", "⟨S²⟩_in_ωB97M-V": 2.0, "spins_relaxed": ["singlet", "triplet"], "electronic_energies_of_other_low_spins_over_this_one_eV": {"singlet": {"ωB97M-V": 0.3, "PBE0-D3(BJ)": 0.32, "r²SCAN-D4": 0.26, "B2GP-PLYP-D3(BJ)": 0.33, "note": "This is a mixture of spins (⟨S²⟩ is 0.92 in ωB97M-V), so the pure singlet's gap may differ much. It's probably about twice as large."}}, "starts_relaxed": {"by the learned potential": 40, "by DFT": 14}, "in_ωB97X-D3(BJ)": {"parts": [{"part": "Mo", "count": 1, "Hirshfeld_charge_e": 1.32, "Hirshfeld_spin": 1.82}, {"part": "F", "count": 1, "distances_Å": {"Mo–F": 1.762}, "Hirshfeld_charge_e": -0.09, "Hirshfeld_spin": 0.0}, {"part": "F", "count": 2, "distances_Å": {"Mo–F": 1.783}, "Hirshfeld_charge_e": -0.12, "Hirshfeld_spin": 0.09}], "angles_degrees": {"F–Mo–F": [106, 127]}, "zero_point_energy_eV": 0.167, "harmonic_wavenumbers_cm⁻¹": "67 74 193 727 793 845", "atoms_Å": "Mo 0.000 0.000 0.000; F -1.062 -0.415 -1.343; F 0.565 -1.086 1.297; F 0.734 1.588 0.342"}}, {"species": "MoF3⁻", "spin": "quintet", "⟨S²⟩_in_ωB97M-V": 6.01, "spins_relaxed": ["singlet", "triplet", "quintet"], "electronic_energies_of_other_low_spins_over_this_one_eV": {"triplet": {"ωB97M-V": 0.05, "PBE0-D3(BJ)": 0.22, "r²SCAN-D4": 0.18, "B2GP-PLYP-D3(BJ)": 0.1}, "singlet": {"ωB97M-V": 0.46, "PBE0-D3(BJ)": 0.61, "r²SCAN-D4": 0.52, "B2GP-PLYP-D3(BJ)": 0.55, "note": "This is a mixture of spins (⟨S²⟩ is 1.02 in ωB97M-V), so the pure singlet's gap may differ much."}}, "starts_relaxed": {"by the learned potential": 54, "by DFT": 22}, "in_ωB97X-D3(BJ)": {"parts": [{"part": "Mo", "count": 1, "Hirshfeld_charge_e": 0.3, "Hirshfeld_spin": 3.67}, {"part": "F", "count": 3, "distances_Å": {"Mo–F": 1.989}, "Hirshfeld_charge_e": -0.43, "Hirshfeld_spin": 0.12}], "angles_degrees": {"F–Mo–F": [86, 137]}, "zero_point_energy_eV": 0.121, "harmonic_wavenumbers_cm⁻¹": "87 130 212 482 486 552", "atoms_Å": "Mo 0.000 0.000 0.000; F 0.045 0.719 -1.854; F -1.394 -0.567 1.311; F 1.985 0.088 -0.048"}}], "notes_on_the_results": {"doubts": ["The triplet of MoF3⁻ lies too close to its quintet to be sure of its spin.", "The quartet of MoF2⁻ lies too close to its sextet to be sure of its spin."]}, "run_times": ["ωB97X-D3(BJ) relaxations of a neutral species, with its vibrations, and its single points in four functionals and with spin–orbit coupling, and its ions at that structure, its Hartree–Fock orbitals and its dipole in small fields, in PySCF, 3 runs (1 to 4 atoms): 14 to 378 s each on 4 vCPUs (AMD EPYC).", "CCSD(T) in a quadruple-zeta basis, in PySCF, 6 runs (4 atoms): 152 to 645 s each on 16 vCPUs (AMD EPYC, Intel Xeon).", "search over the ions' shapes, conformers and spins, with the learned potential OrbMol-v2, 2 runs (3 to 4 atoms): 20 to 26 s each on 4 vCPUs (AMD EPYC, Intel Xeon).", "ωB97X-D3(BJ) relaxations of a cation, with its vibrations, and its single points in four functionals and with spin–orbit coupling, in PySCF, 3 runs (1 to 4 atoms): 10 to 513 s each on 4 vCPUs (AMD EPYC).", "ωB97X-D3(BJ) relaxations of an anion, with its vibrations, and its single points in four functionals and with spin–orbit coupling, in PySCF, 3 runs (1 to 4 atoms): 13 to 812 s each on 4 vCPUs (AMD EPYC).", "CCSD(T) in a quadruple-zeta basis, in PySCF, 6 runs (3 atoms): 98 to 209 s each on 8 vCPUs (AMD EPYC, Intel Xeon).", "CCSD(T) in a quadruple-zeta basis, in PySCF, 3 runs (1 atoms): 7 to 8 s each on 4 vCPUs (AMD EPYC)."]}